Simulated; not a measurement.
{"formula": "Sc4FeIn", "space_group": "C2/c", "property": "magnetic moments under pressure", "method": {"name": "r²SCAN, from cells of slightly less and more volume with the shape and atoms relaxed, at 0 K", "program": "dft", "known_error": "In our tests of r²SCAN on three strongly magnetic metals, the net moment's fall with pressure was within 12% of the measured one in two of them, but three times too small in YFe₂, and in 29 crystals whose d ln m/d ln V was 1 or more, another meta-GGA found no magnetic order in half, and typically differed by a factor of two in the rest."}, "notes": ["The remaining notes are on the crystal's structure and ground state.", "r²SCAN puts the magnetic metals Cr, Fe and Co too low in energy beside many of their compounds, so one that has been made can seem unstable, most of all where that element is among its competing phases.", "r²SCAN can give a metal moments that are too large, or that the real one lacks, and can choose the wrong order."], "caution": "Some of these results are doubtful; see the notes after them.", "structure": {"cell": {"a": 8.257, "b": 12.486, "c": 5.497, "beta": 109.25}, "sites": [["Sc", "8f", 0.1088, 0.1683, 0.0564], ["Sc", "8f", 0.2206, 0.4252, 0.3632], ["Fe", "4e", 0, 0.0009, 0.25], ["In", "4e", 0, 0.6291, 0.25]], "relaxed_in": "r²SCAN", "starting_structure": "a calculated one from the Alexandria database"}, "values": {"log_moment_slope_with_log_volume": null, "hydrostatic_bulk_modulus_GPa": 55.6}, "ground_state": {"method": "r²SCAN", "program": "dft", "energy_above_hull_meV_per_atom": 100, "magnetic_order": "ferrimagnetic", "kind_of_order_is_decided_in_this_method": false}, "notes_on_the_results": {"notes": ["With 2% less and more volume (steps of 0.02 in ln V), and the shape and atoms relaxed, in the same magnetic order, the pressure changes by +1.18 and −1.04 GPa, which is a bulk modulus of 55.6 GPa. Each 1% of volume changes a by 0.31%, b by 0.43% and c by 0.25%, and the angles too.", "The integral of the spin density's size, which is 0.86 μB per atom, changes by +0.52% when squeezed and by −1.37% when stretched. Those make no single slope, as where the spin state changes. The squeezed side alone gives a d ln m/d ln V of −0.26 and the stretched side −0.69, and neither counts as a result.", "In this method a strain lowers the structure's energy, so it is mechanically unstable, and these results are for it with its symmetry kept.", "The remaining notes are on the crystal's structure and ground state.", "The magnetic order is undecided, since the lowest states are too close to rank with confidence."]}, "run_times": {"this_property": ["r²SCAN relaxation in a fixed cell, 9 runs (12 atoms, 320 k-points, spin-polarised): from 91 s (1 step) to 4.6 min (4 steps) on 16 vCPUs (Intel Xeon), summing to 29 min."]}}